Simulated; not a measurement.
{"material": "amorphous Sn₆₄Ga₂₀Si₁₆ oxide", "family": "amorphous oxide semiconductors", "design": {"base": "Sn", "second": "Si", "second_percent": 16, "third": "Ga", "third_percent": 20, "fourth": null, "fourth_percent": 0}, "nominal_atomic_percent": {"Ga": 6.9, "O": 65.52, "Si": 5.52, "Sn": 22.07}, "method": "One cell of this glass, which learned potentials quenched from the melt and DFT then relaxed. One cell's values scatter about the glass's. Springs kept the hot anions from pairing. So fast a quench leaves more disorder than a real glass has, and the composition may really crystallise or unmix. VASP then calculated the cells in r²SCAN+rVV10 at one k-point, without spin. A cell counts as relaxed if no force is over 0.15 eV/Å. A learned potential proposes how the ions follow a strain or a field, and directions in which it slides are pinned. That can leave one cell's modulus a fifth too high. The moduli are Voigt's averages, an upper bound. Neighbours are counted within 1.32 times the cation's usual distance to its three nearest anions, and their means are over the cations. The mean bond length averages each kind of bond's median. The formation energy is from the elements' crystals and molecules, whose runs had their own cutoff and k-meshes, with no correction. The electrons' responses are plain r²SCAN's. ε∞ is from our DFT code, by perturbation theory on a 3×3×3 mesh, with the cells as VASP had relaxed them. The ions' part of κ is VASP's, with Born charges from a finite field at one k-point. The spectrum is VASP's, of independent electrons on a 3×3×3 mesh, with the empty bands raised by HSE06's shift. Tauc's line is fitted where α is 30,000 to 200,000 per cm, and no gap is given where it ends well below the cells' lowest transitions. The index is at 633 nm, from our DFT code's ε∞, with that spectrum's dispersion.", "check_against_measurements": {"summary": "Against measurements on dense films and bulk glasses of oxides and oxynitrides, this method's mean error, and its root-mean-square error in a change, were: density 1% low and 5% (45 cases); Young's modulus 18% low and 21% (29 cases); index 1% high and 3% (34 cases); dielectric constant κ 3% low and 37% (76 cases); Tauc gap 13% low and 23% (31 cases, and 1 with no value). Over amorphous materials of all sorts, they were 1% high and 2% for 50 bond lengths, and 1% high and 13% for 53 coordination numbers. No formation energy or thermal conductivity was compared. Those cases had ε∞ from VASP's finite field at one k-point, so the index and κ with our DFT code's ε∞ haven't been compared with measurements.", "properties": {"density": {"bar": "met", "least_change_taken_as_resolved": "12%"}, "Young's modulus": {"bar": "missed, with an error in a change of 21% (23% among films), against a bar of 11% and 64% for predicting no change", "least_change_taken_as_resolved": "26%"}, "refractive index": {"bar": "missed, with an error in a change of 4.1% among films, against a bar of 3.5% and 19% for predicting no change", "least_change_taken_as_resolved": "7%"}, "dielectric constant κ": {"bar": "missed, with an error in a change of 37% (45% among films), against a bar of 15% and 90% for predicting no change", "least_change_taken_as_resolved": "57%"}, "mean bond length": {"bar": "missed, with an error in a change of 2.7% among films, against a bar of 2% and 22% for predicting no change", "least_change_taken_as_resolved": "4%"}, "mean coordination number": {"bar": "missed, with an error in a change of 13% (15% among films), against a bar of 10% and 69% for predicting no change", "least_change_taken_as_resolved": "17%"}}}, "atoms_in_the_cell": {"Ga": 6, "O": 65, "Si": 6, "Sn": 22}, "density_g_per_cm3": 5.608, "youngs_modulus_gpa": 113.792, "mean_coordination": 5.324, "mean_bond_length_angstrom": 1.974, "formation_energy_ev_per_atom": -1.962, "static_dielectric_constant": 13.038, "refractive_index": 1.988, "tauc_gap_ev": 2.634, "bulk_modulus_gpa": 110.877, "shear_modulus_gpa": 42.813, "electronic_dielectric_constant": 3.782, "hse06_gap_between_levels_at_gamma_ev": 2.172, "failures": [], "structure_from_the_learned_potential": {"cubic_cell_side_angstrom": 10.811, "positions_angstrom": {"Ga": [[3.698, 9.615, 3.884], [5.902, 1.337, 9.852], [6.401, 8.744, 10.654], [8.096, 7.915, 5.366], [4.889, 4.142, 5.225], [6.868, 4.715, 10.399]], "O": [[3.211, 3.373, 2.105], [4.124, 0.44, 2.859], [3.308, 8.344, 5.426], [9.508, 2.576, 1.982], [10.455, 9.358, 9.617], [5.62, 3.618, 3.676], [1.688, 6.038, 6.068], [8.641, 10.764, 8.234], [6.976, 7.495, 6.772], [9.65, 8.761, 6.237], [0.131, 0.21, 5.836], [0.235, 0.859, 8.717], [10.529, 0.745, 0.496], [8.943, 8.469, 3.741], [10.077, 0.077, 2.998], [3.04, 4.339, 4.985], [0.563, 4.597, 10.454], [5.423, 5.445, 0.531], [8.495, 2.532, 6.235], [4.137, 1.665, 8.898], [7.981, 8.18, 0.741], [5.925, 5.817, 8.776], [2.093, 2.977, 7.953], [6.433, 3.177, 9.439], [0.278, 3.894, 4.766], [7.375, 9.846, 5.805], [10.418, 7.462, 0.947], [8.305, 4.022, 3.85], [7.572, 8.325, 9.103], [2.935, 8.378, 2.685], [1.131, 8.727, 7.265], [4.996, 1.601, 0.679], [2.549, 6.824, 0.299], [5.386, 9.46, 1.282], [2.673, 0.197, 6.783], [7.52, 1.009, 0.236], [9.71, 5.267, 2.034], [7.391, 4.119, 1.405], [2.291, 10.413, 1.029], [10.561, 4.417, 7.207], [5.32, 5.659, 6.115], [4.81, 7.838, 10.332], [3.278, 6.815, 8.153], [6.01, 10.253, 9.642], [4.277, 6.128, 3.438], [4.862, 9.748, 7.31], [8.5, 5.67, 10.115], [1.151, 1.872, 2.437], [6.437, 1.059, 7.868], [2.011, 2.131, 5.189], [1.913, 10.413, 4.25], [5.163, 3.007, 6.693], [1.542, 5.538, 2.881], [7.111, 6.52, 3.126], [0.711, 7.766, 4.468], [5.504, 9.259, 4.054], [5.312, 0.76, 5.245], [9.299, 6.295, 5.504], [3.497, 4.15, 9.865], [10.264, 6.703, 8.481], [9.005, 2.93, 9.119], [2.745, 9.447, 9.483], [2.182, 1.868, 10.447], [7.662, 4.896, 7.162], [7.199, 0.383, 3.458]], "Si": [[2.971, 2.775, 9.286], [8.724, 3.954, 2.329], [6.341, 10.474, 4.678], [6.404, 6.015, 7.216], [10.483, 1.298, 2.059], [1.725, 0.598, 5.523]], "Sn": [[9.144, 1.101, 9.86], [2.636, 6.851, 4.208], [6.844, 9.737, 7.831], [8.752, 7.111, 2.263], [3.164, 8.657, 7.494], [0.897, 5.915, 1.046], [4.091, 6.037, 9.778], [0.089, 7.099, 6.496], [1.59, 4.012, 6.391], [9.196, 4.253, 5.565], [10.687, 9.542, 4.274], [3.087, 1.503, 1.499], [3.446, 8.695, 0.737], [7.095, 2.944, 7.528], [1.317, 10.705, 10.109], [6.021, 0.425, 1.92], [5.724, 5.184, 2.519], [1.847, 3.559, 3.493], [10.429, 10.079, 7.611], [9.957, 4.701, 9.092], [9.277, 7.727, 9.977], [4.536, 1.036, 7.012]]}}, "structure_relaxed_by_dft": {"cubic_cell_side_angstrom": 10.786, "positions_angstrom": {"Ga": [[3.711, 9.592, 3.884], [5.878, 1.335, 9.834], [6.399, 8.737, 10.647], [8.065, 7.912, 5.358], [4.871, 4.126, 5.186], [6.849, 4.711, 10.367]], "O": [[3.192, 3.39, 2.081], [4.107, 0.465, 2.872], [3.314, 8.331, 5.41], [9.476, 2.564, 1.97], [10.469, 9.317, 9.594], [5.593, 3.55, 3.636], [1.685, 6.019, 6.063], [8.62, 10.729, 8.236], [6.957, 7.492, 6.774], [9.621, 8.739, 6.234], [0.118, 0.209, 5.817], [0.239, 0.868, 8.689], [10.498, 0.734, 0.494], [8.912, 8.462, 3.728], [10.045, 0.065, 2.985], [3.02, 4.319, 4.971], [0.561, 4.571, 10.424], [5.395, 5.428, 0.531], [8.463, 2.514, 6.202], [4.115, 1.645, 8.885], [7.976, 8.174, 0.759], [5.923, 5.798, 8.768], [2.087, 2.967, 7.926], [6.415, 3.164, 9.412], [0.261, 3.876, 4.737], [7.376, 9.844, 5.8], [10.414, 7.446, 0.955], [8.249, 4.004, 3.838], [7.57, 8.31, 9.09], [2.958, 8.339, 2.677], [1.134, 8.709, 7.233], [4.975, 1.625, 0.687], [2.538, 6.816, 0.288], [5.368, 9.481, 1.284], [2.657, 0.19, 6.779], [7.502, 0.992, 0.25], [9.687, 5.244, 2.036], [7.367, 4.082, 1.379], [2.272, 10.386, 1.041], [10.531, 4.387, 7.182], [5.351, 5.625, 6.089], [4.811, 7.821, 10.326], [3.293, 6.797, 8.126], [5.983, 10.231, 9.615], [4.281, 6.064, 3.482], [4.855, 9.723, 7.287], [8.489, 5.668, 10.107], [1.144, 1.865, 2.435], [6.423, 1.05, 7.831], [2.005, 2.124, 5.182], [1.903, 10.383, 4.236], [5.133, 3.005, 6.679], [1.536, 5.526, 2.878], [7.081, 6.49, 3.093], [0.702, 7.741, 4.44], [5.53, 9.244, 4.035], [5.28, 0.758, 5.226], [9.264, 6.282, 5.474], [3.489, 4.145, 9.84], [10.241, 6.687, 8.452], [8.978, 2.932, 9.102], [2.745, 9.443, 9.458], [2.164, 1.869, 10.428], [7.677, 4.889, 7.17], [7.203, 0.428, 3.462]], "Si": [[2.958, 2.77, 9.265], [8.691, 3.938, 2.318], [6.347, 10.47, 4.671], [6.409, 6.002, 7.209], [10.451, 1.29, 2.053], [1.715, 0.591, 5.512]], "Sn": [[9.112, 1.11, 9.842], [2.636, 6.835, 4.199], [6.827, 9.709, 7.815], [8.736, 7.09, 2.268], [3.158, 8.644, 7.478], [0.906, 5.891, 1.039], [4.082, 6.027, 9.764], [0.084, 7.08, 6.472], [1.576, 3.993, 6.364], [9.165, 4.241, 5.54], [10.665, 9.521, 4.263], [3.075, 1.509, 1.499], [3.443, 8.69, 0.733], [7.069, 2.936, 7.5], [1.311, 10.69, 10.09], [6.01, 0.464, 1.936], [5.704, 5.139, 2.502], [1.837, 3.551, 3.478], [10.406, 10.06, 7.594], [9.929, 4.696, 9.062], [9.268, 7.714, 9.962], [4.515, 1.035, 6.993]]}}, "run_times": ["r²SCAN response to a field in our DFT code, 4 runs (99 to 101 atoms): 27 to 36 s each on one H100."]}